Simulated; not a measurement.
{"material": "amorphous Si₅₈Al₄₂ oxynitride with 47% N", "nominal_atomic_percent": {"Al": 17.15, "N": 27.81, "O": 31.36, "Si": 23.68}, "how_its_cells_were_made": "The learned potential PET-MAD-S 1.6 cooled 6 melts of about 100 atoms (starting temperature 3800 to 4300 K) at 85 to 94 K/ps, with its pressure corrected to DFT's, to 45% of their starting temperature, and then to 300 K in a few ps. VASP, in r²SCAN+rVV10 without spin, then relaxed each glass's atoms and volume at 0 K. Springs kept the hot anions from pairing. So fast a quench leaves more disorder than a real glass has, and the composition may really crystallise or unmix.", "cell": "Number 5 of 6. One cell's values scatter about the glass's.", "atoms_in_the_cell": {"Al": 17, "N": 27, "O": 31, "Si": 23}, "structure": {"method": "A learned potential's quench, last relaxed in r²SCAN+rVV10 by our DFT code.", "cubic_cell_side_angstrom": 10.647, "positions_angstrom": {"Al": [[4.66, 4.94, 1.76], [0.17, 2.42, 1.82], [10.55, 6.57, 10.65], [7.11, 7.02, 7.69], [4.16, 10.6, 9.16], [7.87, 5.02, 9.94], [9.28, 8.84, 1.44], [8.36, 1.05, 2.01], [10.36, 0.58, 7.54], [0.93, 3.21, 7.84], [2.92, 5.72, 3.62], [5.66, 8.89, 5.53], [2.79, 2.59, 2.53], [1.66, 9.25, 6.28], [2.31, 4.62, 0.36], [6.55, 9.54, 0.58], [1.38, 0.97, 4.77]], "N": [[1.25, 0.2, 0.19], [2.81, 9.58, 2.11], [4.31, 8.74, 4.28], [3.45, 8.83, 9.15], [5.63, 3.76, 2.9], [5.49, 8.98, 1.93], [2.9, 4.52, 2.21], [0.6, 1.88, 9.13], [8.42, 5.96, 6.64], [8.8, 8.66, 4.78], [1.73, 6.48, 10.53], [8.41, 3.4, 5.45], [8.55, 8.21, 7.78], [3.42, 1.61, 9.47], [3.74, 4.59, 4.93], [1.69, 2.83, 0.9], [4.25, 1.32, 2.2], [2.6, 2.89, 7.01], [9.56, 10.45, 9.07], [3.81, 6.41, 8.57], [8.63, 0.95, 3.83], [6.59, 10.49, 5.48], [6.55, 5.9, 9.11], [8.52, 5.74, 3.77], [4.85, 6.23, 3.07], [9.55, 3.33, 2.79], [5.66, 7.89, 7.02]], "O": [[10.23, 5.69, 1.48], [4.42, 5.0, 0.06], [7.23, 8.89, 9.83], [0.3, 8.26, 6.59], [0.08, 9.36, 2.16], [7.09, 1.82, 7.3], [8.39, 3.92, 8.31], [4.85, 3.83, 8.44], [8.1, 10.13, 1.28], [9.65, 1.49, 0.8], [1.81, 9.8, 4.56], [6.87, 1.76, 1.51], [7.91, 4.73, 1.0], [2.13, 7.26, 3.65], [0.2, 4.72, 7.4], [2.71, 2.17, 4.37], [4.94, 2.17, 5.77], [4.99, 0.22, 7.63], [9.8, 2.18, 7.22], [8.28, 7.7, 2.19], [3.05, 8.36, 6.62], [6.6, 7.78, 4.21], [9.68, 8.17, 10.47], [1.21, 0.29, 6.6], [2.28, 3.97, 9.27], [5.02, 10.47, 0.11], [9.27, 10.38, 6.32], [1.12, 1.06, 2.75], [9.46, 5.79, 9.39], [6.37, 5.12, 5.29], [0.14, 2.16, 4.9]], "Si": [[2.85, 7.32, 9.65], [9.35, 2.48, 4.3], [8.33, 2.79, 7.07], [3.5, 3.02, 5.59], [2.76, 8.76, 3.67], [4.99, 5.32, 9.14], [4.33, 10.26, 1.66], [4.14, 7.89, 7.7], [9.42, 5.24, 7.79], [10.41, 0.76, 10.11], [8.17, 7.44, 3.76], [8.0, 5.04, 5.27], [5.62, 2.24, 2.32], [8.73, 8.98, 9.23], [8.22, 10.37, 4.97], [1.31, 10.31, 1.78], [5.28, 7.89, 3.2], [9.01, 4.91, 2.25], [5.24, 4.87, 4.2], [3.43, 3.03, 8.49], [1.93, 1.71, 10.24], [9.41, 8.62, 6.4], [5.86, 1.02, 6.53]]}}, "density": {"method": "The volume that VASP's r²SCAN+rVV10 gave after the learned potential's quench.", "known_error": "It was 4% from the measured density (root mean square) in 45 oxide glasses and dense films.", "g_per_cm3": 2.72}, "thermal_conductivity": {"method": "Calculated by the harmonic theory of Allen and Feldman, in r²SCAN+rVV10 without spin, by our plane-wave PAW DFT code. That relaxed the cell's atoms again at its volume, to 0.003 eV/Å, and found its force constants by perturbation theory, at 500 eV and Γ. They were interpolated to 4×4×4 wavevectors, with the long-ranged forces of the Born charges. A mode's diffusivity sums its couplings to the others by the heat flux, and we gave that sum's delta function a Gaussian's standard deviation of 1.7 meV, which is four spacings of the lower half of the modes. The modes have Bose–Einstein statistics, and the structure is frozen at every temperature. Anharmonicity, the long free paths of sound waves, any electrons' heat and a film's interfaces are left out.", "known_error": "It usually reads low, and it failed its check on films. For about 55 bulk oxide glasses at room temperature, it gave a median 0.8 of the measured value, and 0.65 to 1.1 for eight in ten. About a quarter of those were measured as diffusivities, which we multiplied by our own heat capacities. For 19 oxide and nitride films the median was 0.8 too, but that range was 0.5 to 1.6, and it predicted the changes between one laboratory's films no better than assuming none. In–Zn and In–Ga–Zn oxides read 0.45 to 0.75, and no oxide of Hf or Zr could be checked. Other temperatures are nearly unchecked, and the cold values can be much lower still, as Si₃N₄'s was at 100 K.", "at_300_k_w_per_m_k": 1.21, "along_x_y_and_z_at_300_k_w_per_m_k": [1.17, 1.2, 1.25], "by_temperature_w_per_m_k": {"100 K": 0.485, "150 K": 0.751, "200 K": 0.95, "250 K": 1.1, "300 K": 1.21, "400 K": 1.35, "500 K": 1.44, "600 K": 1.5}}, "dielectric_response": {"method": "Perturbation theory in r²SCAN+rVV10 by our DFT code, on a shifted 2×2×2 mesh, with the ions' part from the harmonic modes at Γ. One soft mode can dominate that part in a cell.", "known_error": "These weren't themselves checked against measurements. In 356 oxide cells both constants were a median 2% above those of a method in VASP, whose static constant erred by about 25% against measured oxides. That one was 1.6 to 1.8 times too high for five of nine films with much La or Zr, and only 0.4 to 0.6 of the four highest measured constants, those of Nb₂O₅, SrTa₂O₆, LaLuO₃ and a bismuth borate.", "electronic_dielectric_constant": 3.1, "static_dielectric_constant": 7.62, "mean_born_charges_e": {"Al": 2.76, "N": -2.18, "O": -1.89, "Si": 3.07}}, "run_times": ["r²SCAN+rVV10 relaxation, perturbation theory with a field and Allen–Feldman sums in our DFT code (98 atoms): 335 s on 16 vCPUs (AMD EPYC)."]}